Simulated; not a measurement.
{"formula": "Na2Ti3O7", "space_group": "P2_1/m", "property": "the optical frequencies, with the atoms that move in each", "method": {"name": "lattice dynamics at Γ, starting from the crystal as relaxed in revTPSS", "program": "VASP 6.6.1", "run_in": "revTPSS", "as_run": ["VASP calculated the vibrations at Γ from displacements in revTPSS, for the relaxed crystal."], "in_general": "The harmonic frequencies at the zone centre of the primitive cell are calculated in the ground state's own method and magnetic order, for a metal or an insulator. They leave out the longitudinal shift, anharmonicity and the rest of the zone, so they can't show that a crystal is stable. Against 15 or more crystals' measurements, r²SCAN's and HSE06's highest frequency was typically 2 or 3% off, more if soft. Our DFT code gives the force constants, or VASP the forces on displaced atoms, from which our own scripts take them. The scripts impose the crystal's symmetry and the acoustic sum rule, and find the modes."}, "notes": ["VASP calculated the vibrations at Γ from displacements in revTPSS, for the relaxed crystal."], "structure": {"cell": {"a": 8.602, "b": 3.816, "c": 9.142, "beta": 101.65}, "sites": [["Na", "2e", -0.001, 0.25, 0.1597], ["Na", "2e", 0.1814, 0.25, 0.5834], ["Ti", "2e", 0.5296, 0.25, 0.2799], ["Ti", "2e", 0.6455, 0.25, 0.9848], ["Ti", "2e", 0.7485, 0.25, 0.6776], ["O", "2e", 0.3025, 0.25, 0.3156], ["O", "2e", 0.4148, 0.25, 0.0429], ["O", "2e", 0.5154, 0.25, 0.7543], ["O", "2e", 0.6458, 0.25, 0.4639], ["O", "2e", 0.7175, 0.25, 0.1883], ["O", "2e", 0.8245, 0.25, 0.9088], ["O", "2e", 0.9426, 0.25, 0.6513]], "relaxed_in": "revTPSS", "starting_structure": "a measured one from the Crystallography Open Database"}, "values": {"lowest_optical_vibration_at_Γ_in_cm⁻¹": 73, "highest_vibration_at_Γ_without_the_longitudinal_shift_in_cm⁻¹": 884}, "notes_on_the_results": {"notes": ["Optical vibrations at Γ in cm⁻¹, each with the element that has the largest share of its kinetic energy: 73 (87% Na), 73 (91% Na), 98 (40% Na), 110 (55% Ti), 111 (71% Na), 114 (81% Na), 115 (91% Na), 115 (66% Na), 136 (68% Na), 148 (38% O), 149 (56% O), 149 (65% Na), 154 (56% O), 166 (39% Ti), 168 (74% Ti), 186 (63% Na), 188 (66% Ti), 190 (62% Ti), 193 (62% Na), 210 (64% Na), 210 (82% O), 214 (88% O), 223 (57% Na), 226 (38% Ti), 232 (55% O), 242 (63% O), 245 (71% O), 247 (41% O), 252 (67% O), 266 (65% O), 273 (81% O), 274 (49% Ti), 274 (45% O), 275 (75% O), 279 (53% O), 287 (70% O), 292 (69% O), 303 (65% O), 311 (69% O), 312 (59% O), 328 (72% O), 337 (72% O), 342 (63% O), 377 (81% O), 377 (76% O), 387 (96% O), 402 (76% O), 428 (88% O), 434 (90% O), 450 (95% O), 465 (90% O), 466 (87% O), 469 (93% O), 482 (84% O), 507 (94% O), 537 (82% O), 548 (70% O), 563 (97% O), 565 (71% O), 604 (98% O), 628 (99% O), 649 (67% O), 665 (69% O), 696 (89% O), 721 (89% O), 793 (78% O), 819 (81% O), 858 (77% O), 884 (83% O). In a polar crystal these are the transverse frequencies.", "Each element's frequency in cm⁻¹, if one of its atoms moved in every primitive cell, all in step, with the other atoms held, as a root mean square over sites and directions: Na 162, Ti 345 and O 455. That leaves out the forces between an atom and its own copies, the nearest 3.8 Å away, so an atom that moved alone could be far faster. The root mean square of all the frequencies at Γ, with the three acoustic ones as zero, is 393 cm⁻¹."]}, "run_times": {"this_calculation": ["VASP, revTPSS forces in one displaced cell for Γ phonons, 48 runs (24 atoms, 36 k-points): 2.5 to 12 min each on 16 vCPUs, summing to 3.4 h."]}}